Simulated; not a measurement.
{"formula": "NaBrO3", "space_group": "P2_13", "property": "sound speeds, the Debye temperature, and rough estimates of the thermal conductivity", "method": {"name": "Christoffel's equation for sound, starting from the crystal as relaxed in rev-vdW-DF2", "program": "VASP 6.6.1", "run_in": "rev-vdW-DF2", "by_quantity": ["Debye temperature, longitudinal speed of sound, transverse speed of sound: rev-vdW-DF2, from the elastic constants"], "in_general": "The elastic constants, from strained cells in the ground state's own method, give the speeds and the Debye temperature. Cahill's model gives the conductivity of a glass, and Slack's formula a rough one for the crystal, with no scattering calculated and the anharmonicity guessed from Poisson's ratio. In our test on 51 measured crystals, with r²SCAN's elastic constants, Slack's was typically off by a factor of 2.6, either way. The ground state's own program gives the stresses. Our own scripts fit the elastic constants to them, and apply the published formulas."}, "structure": {"cell": {"a": 6.694}, "sites": [["Na", "4a", 0.0771, 0.0771, 0.0771], ["Br", "4a", 0.4038, 0.4038, 0.4038], ["O", "12b", 0.0081, 0.2166, 0.4002]], "relaxed_in": "rev-vdW-DF2", "starting_structure": "a measured one from the Crystallography Open Database"}, "values": {"longitudinal_sound_speed_of_a_polycrystal_in_km/s": 4.12, "shear_sound_speed_of_a_polycrystal_in_km/s": 2.38, "Debye_mean_of_the_sound_speeds_in_km/s": 2.64, "highest_sound_speed_in_any_direction_in_km/s": 4.29, "lowest_sound_speed_in_any_direction_in_km/s": 2.25, "acoustic_impedance_of_a_polycrystal_in_MRayl": 13.8, "Debye_temperature_from_the_elastic_constants_in_K": 318, "least_lattice_thermal_conductivity_at_300_K_by_Cahill's_model_in_W/(m_K)": 0.76, "lattice_thermal_conductivity_at_300_K_by_Slack's_formula_in_W/(m_K)": 1.6}, "notes_on_the_results": {"notes": ["Sound, from the elastic constants by VASP's rev-vdW-DF2: in a polycrystal 4.12 km/s lengthwise and 2.38 in shear, from a bulk modulus of 31.4 GPa, a shear modulus of 18.9 GPa and a density of 3.34 g/cm³. Its acoustic impedance is 13.8 MRayl.", "The three waves' speeds in km/s are 4.29, 2.25 and 2.25 along a. Over all directions they range from 2.25 to 4.29.", "Debye temperature: 318 K, from a mean speed of 2.64 km/s, which is over the single crystal's directions and weights the slowest waves most.", "Cahill's model gives 0.76 W/(m K) at 300 K for the conductivity that its lattice would have as a glass, which is roughly the least that it could have.", "Slack's formula gives 1.6 W/(m K) at 300 K, for 20 atoms in the primitive cell and a Grüneisen parameter of 1.50, which is only guessed from Poisson's ratio, 0.25. No scattering of phonons was calculated."]}, "run_times": {"this_calculation": ["The learned potential PET-OMat, finite-difference Hessian to precondition DFT's relaxation, 3 runs (20 atoms): 9 to 11 s each on 4 vCPUs (AMD EPYC), summing to 31 s.", "VASP, rev-vdW-DF2 relaxation in a fixed cell for the elastic constants, 3 runs (20 atoms, 54 k-points): from 46 s (2 steps) to 4.8 min (5 steps) on 32 vCPUs (AMD EPYC), summing to 9.3 min.", "Together these used 5.0 vCPU-hours."]}}